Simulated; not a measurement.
{"formula": "Ca2ZnAsN", "space_group": "P2_1/m", "property": "band gap", "method": {"name": "HSE06, without phonons or spin–orbit coupling, but for the values that name the coupling", "program": "dft", "known_error": "In our tests on 150 semiconductors to which it gave 1 to 4 eV, HSE06 missed the measured gap by 0.3 eV on average, and was up to about 1 eV too narrow in ionic ones."}, "notes": ["HSE06's band edges were sought on its k-mesh, at points where the ground state's bands lie at or near their edges, and where its own levels pointed to a narrower gap. So a place that symmetry doesn't fix is usually taken from those bands, and is only rough.", "Coordinates of k are in the reciprocal axes of the conventional cell."], "values": {"band_gap_eV": 1.45, "gap_type": "indirect", "valence_top_at": "Γ", "conduction_bottom_at": "near k = (0.3, 0.49, −0.2)", "least_direct_gap_eV": 1.65, "least_direct_gap_at": "Γ", "band_gap_with_spin_orbit_eV": 1.45}, "structure": {"cell": {"a": 6.676, "b": 3.842, "c": 7.996, "beta": 107.52}, "sites": [["Ca", "2e", 0.1767, 0.25, 0.3725], ["Ca", "2e", 0.191, 0.25, 0.9661], ["Zn", "2e", 0.5339, 0.25, 0.7497], ["As", "2e", 0.6931, 0.25, 0.3034], ["N", "2e", 0.8327, 0.25, 0.8286]], "relaxed_in": "r²SCAN", "starting_structure": "a calculated one from the Alexandria database"}, "ground_state": {"method": "r²SCAN", "program": "dft", "energy_above_hull_meV_per_atom": 0, "band_gap_eV": 1.02, "magnetic_order": "none"}, "notes_on_the_results": {"notes": ["Spin–orbit coupling doesn't change the gap in r²SCAN on this structure, and so is taken not to change HSE06's."]}, "run_times": {"this_property": ["HSE06 single point with band energies (10 atoms, 72 k-points, bands at 7 k-points): 26 s on 16 vCPUs (AMD EPYC).", "r²SCAN+SOC single point with band energies (10 atoms, 50 k-points, with a search for the band edges over many further k-points): 12 s on 16 vCPUs (AMD EPYC).", "Together these used 10 vCPU-minutes.", "Of these, the runs added for a study of the band edges with spin–orbit coupling (methods run: r²SCAN+SOC) used 3.2 vCPU-minutes.", "A calculation may also rest on runs that weren't added for it."]}}